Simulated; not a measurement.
{"formula": "UNi5Ge3", "space_group": "Pnma", "property": "magnetic ground state among collinear orders", "method": {"name": "r²SCAN", "program": "dft", "known_error": "On compounds of Ce, Yb and the actinides in our tests, it told rightly whether a magnet has a net moment or is an antiferromagnet in 29 of 41, and gave moments to 30 of 43 that have no magnetic order. Its competing phases and elements may have used any of our builds. Put on one zero, their energies agreed within 0.13 meV per atom in nine of ten, but about one magnetic run in fifty ended in another state."}, "notes": ["The moments are spins alone, and a site's is that within a sphere whose radius is about 0.4 of its atom's shortest bond.", "A label such as Ni3 counts that element's sites, in the structure's order.", "The values with spin–orbit coupling rest on a further run, with no atom moved and the spins started along c. All the others leave it out. A small change in an actinide's spin doesn't show that the coupling matters little.", "A partly filled 5f shell has several states in r²SCAN, and a calculation can end in one that is up to 0.1 eV per atom above the lowest, with another gap and another ranking of the magnetic orders. In our tests, r²SCAN's volumes for metals with moments on uranium ran from 4% too small to 7% too large.", "The moments on uranium are the spins alone, without the orbital moment, which opposes the spin and is usually as large or larger. The real moments on uranium, and their order, may be quite different, and in many such metals they vanish.", "The fillings of the 5f orbitals in these states weren't compared, so some of the difference between them may not be a coupling of the spins.", "DFT can miss strong correlation in the 5f bands of uranium, so the real states at the Fermi level may be quite different.", "r²SCAN can give a metal moments that are too large, or that the real one lacks, and can choose the wrong order."], "caution": "Some of these results are doubtful; see the notes after them.", "structure": {"cell": {"a": 19.138, "b": 3.898, "c": 6.685}, "sites": [["U", "4c", 0.1454, 0.25, 0.1211], ["Ni", "4c", 0.0158, 0.25, 0.3879], ["Ni", "4c", 0.1119, 0.25, 0.6483], ["Ni", "4c", 0.2906, 0.25, 0.939], ["Ni", "4c", 0.3019, 0.25, 0.3285], ["Ni", "4c", 0.4957, 0.25, 0.6389], ["Ge", "4c", 0.2336, 0.25, 0.6308], ["Ge", "4c", 0.4125, 0.25, 0.9142], ["Ge", "4c", 0.4277, 0.25, 0.3504]], "relaxed_in": "r²SCAN", "starting_structure": "a measured one from the Crystallography Open Database"}, "values": {"magnetic_order": "antiferromagnetic", "kind_of_order_is_decided_in_this_method": true, "net_moment_μB_per_formula_unit": 0.0, "site_moments_μB": {"U": [2.18, -2.18], "Ni3": [0.04, -0.04]}, "with_spin_orbit": {"sizes_of_spin_moments_μB": {"U": 1.96}}, "without_it_on_the_same_k_points": {"sizes_of_spin_moments_μB": {"U": 2.18}}, "list_of_orders": [{"order": "the ground state's order (spins opposed in all of the U–U pairs at 3.86 Å, half at 5.60 Å, half at 6.08 Å and none at 6.78 Å)", "energy_meV_per_magnetic_atom": -18.3}, {"order": "spins opposed in all of the U–U pairs at 3.86 Å, half at 5.60 Å, half at 6.08 Å and all at 6.78 Å", "energy_meV_per_magnetic_atom": -18.0}, {"order": "spins opposed in none of the U–U pairs at 3.86 Å, all at 5.60 Å, all at 6.08 Å and none at 6.78 Å", "energy_meV_per_magnetic_atom": -11.3}, {"order": "spins opposed in none of the U–U pairs at 3.86 Å, all at 5.60 Å, none at 6.08 Å and none at 6.78 Å", "energy_meV_per_magnetic_atom": -9.7}, {"order": "parallel spins", "energy_meV_per_magnetic_atom": 0}]}, "ground_state": {"method": "r²SCAN", "program": "dft", "energy_above_hull_meV_per_atom": 10}, "notes_on_the_results": {"notes": ["By their coarse meshes of k-points, the list's energies can be several meV off.", "Spins are opposed in all of the U–U pairs at 3.90 Å and in half at 5.57 Å. The spins form (010) layers 1.9 Å apart, two up and two down.", "This is the lowest state found from ten collinear starts. The list's distances and energies, per U, are from rougher runs with fewer k-points, on the structure to which parallel spins first relaxed. With the full k-points, this state lies 27 meV per U below parallel spins. The list leaves out further states, from −6.2 up.", "Parallel spins gain 7.5 meV per U by a distortion that changes the crystal's symmetry, to which an opposed order led, and the comparison allows for that. Much of that gain may come from another filling of the f orbitals, and not from the atoms' moves."]}}